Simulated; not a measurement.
{"formula": "Mg2HfRh5B2", "space_group": "P4/mbm", "property": "Bader charges", "method": {"name": "r²SCAN, with Bader's analysis of the density", "program": "our DFT code", "known_error": "In our tests on over 100 crystals, our DFT code's and VASP's mean charges of an element differed by 0.01 e in the median, and by about 0.3 e at most, in perchlorates, where our DFT code's match a calculation with all the electrons."}, "notes": ["Sites are numbered by element in the order of the structure's list, and are given only where an element's atoms differ by 0.05 e or more.", "A Bader charge is not an oxidation state: in a salt it's usually smaller, and in an alloy it also counts how the atoms share the space.", "Our own script averages the atoms' charges, and gives any maximum of the density on a bond between two like atoms of a non-metal or metalloid to those atoms.", "Electrons between the atoms, as in an electride, count as an atom's unless the density has a maximum there.", "The values leave out spin–orbit coupling."], "structure": {"cell": {"a": 9.523, "c": 2.996}, "sites": [["Mg", "4g", 0.1768, 0.6768, 0], ["Hf", "2a", 0, 0, 0], ["Rh", "2c", 0, 0.5, 0.5], ["Rh", "8j", 0.0713, 0.2225, 0.5], ["B", "4g", 0.3786, 0.8786, 0]], "relaxed_in": "r²SCAN", "starting_structure": "a calculated one from the Alexandria database"}, "values": {"mean_charges_e": {"Mg": 1.64, "Hf": 1.57, "Rh": -0.95, "B": -0.05}, "charges_of_unlike_sites_e": {"Rh1": -0.65, "Rh2": -1.02}, "mean_basin_volumes_Å3": {"Mg": 5.5, "Hf": 12.4, "Rh": 19.4, "B": 7.7}}, "ground_state": {"method": "r²SCAN", "program": "our DFT code", "energy_above_hull_meV_per_atom": 65, "magnetic_order": "none"}, "run_times": {"this_property": ["Our DFT code, r²SCAN single point with Bader charges (20 atoms, 324 k-points): 42 s on 16 vCPUs (Intel Xeon)."]}}